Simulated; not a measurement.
{"formula": "La2Mn3Cu9As7", "space_group": "P-6", "property": "relaxed structure and formation energy", "method": {"name": "r²SCAN", "program": "dft", "known_error": "On magnetic metals in our tests, it missed measured formation enthalpies by 0.08 eV per atom and volumes by 2% on average. Its competing phases and elements may have used any of our builds. Put on one zero, their energies agreed within 0.13 meV per atom in nine of ten, but about one magnetic run in fifty ended in another state."}, "notes": ["A learned potential took the relaxation's first steps, and DFT finished it. No distortion of lower symmetry was looked for, except any that an order of spins or orbitals brings, so the crystal may be unstable against one.", "The hull is built from a list of measured and predicted phases of these elements, in the same method. Most of those were relaxed by a learned potential and then loosely by DFT, which in a few left the potential's cell as it was.", "In our tests the cohesive energies of 22 transition metals missed by 0.4 eV per atom on average, and a compound carries its elements' errors in proportion.", "The states at the Fermi level are averaged over about 0.1 eV.", "A label such as La1 counts that element's sites, in the structure's order.", "Our list of phases has no other structure of this formula, so none was compared.", "r²SCAN can give a metal moments that are too large, or that the real one lacks, and can choose the wrong order."], "caution": "Some of these results are doubtful; see the notes after them.", "values": {"formation_energy_eV_per_atom": -0.485, "energy_above_hull_meV_per_atom": 24, "cohesive_energy_eV_per_atom": 3.95, "band_gap_eV": 0.0, "states_at_fermi_level_per_eV_per_atom": 0.07, "unenhanced_sommerfeld_coefficient_mJ_per_K2_per_mol_of_atoms": 0.16, "density_g_per_cm3": 7.47, "volume_Å3_per_atom": 16.29, "magnetic_order": "ferrimagnetic", "kind_of_order_is_decided_in_this_method": false, "net_moment_μB_per_formula_unit": 4.87, "dimensions_of_bonding": 3, "is_polar": false, "nearest_neighbours_Å": {"Cu–As": 2.43, "Mn–As": 2.6, "La–As": 3.08}, "neighbours": {"La1": "6 As at 3.08 Å, 9 Cu (6 at 3.31 and 3 at 3.47 Å), 3 Mn at 3.84 Å and 2 La at 4.03 Å [LaAs₆ trigonal prism; 3 more As at 4.06 Å]", "La2": "6 As at 3.11 Å, 12 Cu (3 at 3.30, 6 at 3.33 and 3 at 3.51 Å) and 2 La at 4.03 Å [LaAs₆ trigonal prism; 3 more As at 4.07 Å]", "Mn": "5 As (1 at 2.60, 2 at 2.75 and 2 at 2.84 Å), 7 Cu at 2.71 to 3.01 Å and 2 Mn at 3.25 Å", "Cu1": "4 As (2 at 2.47, 1 at 2.50 and 1 at 2.54 Å), 4 Cu (2 at 2.69 and 2 at 3.12 Å), 1 Mn at 2.71 Å and 3 La (2 at 3.33 and 1 at 3.47 Å) [CuAs₄ tetrahedron, angles 103 to 116°]", "Cu2": "4 As (1 at 2.46, 2 at 2.48 and 1 at 2.52 Å), 3 Cu (1 at 2.59 and 2 at 3.12 Å), 2 Mn at 2.99 Å and 3 La (2 at 3.31 and 1 at 3.51 Å) [CuAs₄ tetrahedron, angles 103 to 116°]", "Cu3": "4 As (1 at 2.43, 1 at 2.47 and 2 at 2.57 Å), 3 Cu (1 at 2.59 and 2 at 2.69 Å), 4 Mn (2 at 2.97 and 2 at 3.01 Å) and 1 La at 3.30 Å [CuAs₄ tetrahedron, angles 98 to 114°]", "As1": "3 Cu at 2.43 Å and 6 Mn at 2.75 Å", "As2": "6 Cu at 2.48 to 2.57 Å, 1 Mn at 2.60 Å and 2 La at 3.11 Å", "As3": "5 Cu (1 at 2.46, 3 at 2.47 and 1 at 2.52 Å), 2 Mn at 2.84 Å and 2 La at 3.08 Å"}, "lowest_mixture_of_other_formulas": [{"formula": "LaCu2As2", "space_group": "Pnma", "share_of_atoms": 0.476, "formation_energy_eV_per_atom": -0.802, "structure_is_by_analogy": true}, {"formula": "MnAs", "space_group": "P6_3/mmc", "share_of_atoms": 0.286, "formation_energy_eV_per_atom": -0.446, "structure_is_from": "the Materials Project"}, {"formula": "Cu", "share_of_atoms": 0.238}], "energy_above_that_mixture_meV_per_atom": 24}, "measured": ["Measured at 173 K: a = 9.938 Å and c = 4.019 Å (Stoyko et al., Inorganic Chemistry, 2013; COD 4333633). The relaxed volume is 0.5% smaller. In the measured cell, the relaxed fractional coordinates put every atom within 0.11 Å of its measured place.", "Measured: volume 16.37 Å³/atom (173 K, diffraction)."], "structure": {"cell": {"a": 9.901, "c": 4.03}, "sites": [["La", "1a", 0, 0, 0], ["La", "1d", "1/3", "2/3", 0.5], ["Mn", "3j", 0.4479, 0.2138, 0], ["Cu", "3j", 0.0819, 0.6974, 0], ["Cu", "3k", 0.0276, 0.2783, 0.5], ["Cu", "3k", 0.508, 0.4574, 0.5], ["As", "1f", "2/3", "1/3", 0.5], ["As", "3j", 0.0806, 0.4441, 0], ["As", "3k", 0.2483, 0.2201, 0.5]], "relaxed_in": "r²SCAN", "before_relaxation": {"source": "a measured one from the Crystallography Open Database", "space_group": "P-6", "cell": {"a": 9.938, "c": 4.019}, "sites": [["La", "1a", 0, 0, 0], ["La", "1d", "1/3", "2/3", 0.5], ["Mn", "3j", 0.4464, 0.2128, 0], ["Cu", "3j", 0.0894, 0.7096, 0], ["Cu", "3k", 0.0382, 0.2825, 0.5], ["Cu", "3k", 0.5064, 0.4563, 0.5], ["As", "1f", "2/3", "1/3", 0.5], ["As", "3j", 0.0798, 0.4501, 0], ["As", "3k", 0.2497, 0.2154, 0.5]]}}, "notes_on_the_results": {"notes": ["Through its 6 As, La1 shares faces with 2 La, edges with 3 Mn and 9 Cu, and corners with 6 Mn and 12 Cu. Through its 6 As, La2 shares faces with 2 La, edges with 12 Cu, and corners with 6 Mn and 12 Cu. Through its 5 As, Mn shares edges with 1 La, 4 Mn and 7 Cu, and corners with 4 La, 4 Mn (Mn–As–Mn 140°) and 8 Cu. Through its 4 As, Cu1 shares edges with 3 La, 1 Mn and 4 Cu, and corners with 2 La, 4 Mn and 10 Cu (Cu–As–Cu 109 to 131°). Through its 4 As, Cu2 shares edges with 3 La, 2 Mn and 3 Cu, and corners with 2 La, 2 Mn and 12 Cu (Cu–As–Cu 108 to 143°). Through its 4 As, Cu3 shares edges with 1 La, 4 Mn and 3 Cu, and corners with 4 La, 2 Mn and 10 Cu (Cu–As–Cu 103 to 143°).", "The formation energy is relative to double hcp La, antiferromagnetic δ-Mn (lower in r²SCAN than its usual form), fcc Cu and black As (not its usual form).", "The relaxed crystal is itself among the listed phases, one from the Materials Project, and the Materials Project or the COD lists a sample in its space group.", "The magnetic order is undecided, since the lowest states are too close to rank with confidence.", "A non-collinear magnetic order, of which none was calculated, is likely to be lower.", "In its magnetic order, a distortion shifts atoms by up to 0.03 Å, which is averaged out in the structure that is given.", "It has no gap, as the valence and conduction bands overlap, by at least 0.61 eV."]}, "run_times": {"relaxation_and_ground_state": ["r²SCAN single point, 6 runs (spin-polarised): from 79 s (21 atoms, 54 k-points) to 7.8 min (42 atoms, 80 k-points, light settings) on 4 vCPUs, summing to 19 min.", "r²SCAN single point, 5 runs (spin-polarised, light settings): from 41 s (21 atoms, 160 k-points) to 3.1 min (42 atoms, 80 k-points) on 16 vCPUs (AMD EPYC), summing to 8.4 min.", "r²SCAN single point, 2 runs (spin-polarised): 9 s (21 atoms, 432 k-points) and 11 s (42 atoms, 216 k-points) on one H100 GPU.", "r²SCAN relaxation (21 atoms, 144 k-points, spin-polarised, 5 steps): 70 s on 16 vCPUs (AMD EPYC).", "r²SCAN relaxation, 2 runs (spin-polarised, 5 steps): 7 s (42 atoms, 72 k-points) and 7 s (21 atoms, 144 k-points) on one H100 GPU.", "r²SCAN single point with band energies (21 atoms, 432 k-points, bands at 211 k-points, spin-polarised): 12 s on one H100 GPU.", "r²SCAN single point with band energies (21 atoms, 432 k-points, bands at 20 k-points, spin-polarised): 1.8 min on 16 vCPUs (AMD EPYC 9R45).", "Together these used 4.3 vCPU-hours and 47 s of an H100."]}}